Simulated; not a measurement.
{"formula": "Na3Ag3ZnCl8", "space_group": "R-3m", "property": "orbital make-up of the electronic states", "method": {"name": "r²SCAN, with Löwdin's projections of the states", "program": "our DFT code", "known_error": "In our tests on 61 crystals, our DFT code and VASP agreed within 0.05 eV on a centre and 1 point on a share nine times in ten, but another choice of orbitals often changes a share by 10 to 60% of itself, and typically moves a centre by 0.1 eV, or by 0.3 for an early metal's d and 0.7 for a metal's p."}, "notes": ["Our DFT code projects the states on free atoms' orbitals, made orthogonal by Löwdin's method, and our own script averages over energy, so counts and shares are approximate.", "A shell's centre is the mean energy of the middle 80% of its filled states, over all its element's atoms, and its marks are the means around their 10% and 90% points. Its count includes its share of the bonds, so a formally empty shell has one too.", "In our tests against measurement (in arXiv:1505.05245 and arXiv:2007.11150), r²SCAN put the d states of Zn and Cd 1.6 to 3.2 eV too high.", "Energies are from the valence-band top, and states are counted down to −12 eV, or −17 for Zn 3d and Cl 3p. A shell may have gaps between its marks, so its centre is a mean and needn't be a level. Weight in a distant band can pull a mark far out, and the centre too.", "The shares of the highest filled and the lowest empty state are means over any states that are degenerate with them. Those within 0.3 eV can differ, since a flatter band nearby can outweigh that state.", "The remaining notes are on the crystal's structure and ground state.", "r²SCAN puts Cu's and Ag's filled d levels too high, so such a compound's gap is typically 1 to 2 eV too narrow, and can close."], "caution": "Some of these results are doubtful; see the notes after them.", "structure": {"cell": {"a": 7.834, "c": 19.205}, "sites": [["Na", "9d", 0.5, 0, 0.5], ["Ag", "9e", 0.5, 0, 0], ["Zn", "3a", 0, 0, 0], ["Cl", "6c", 0, 0, 0.2502], ["Cl", "18h", 0.1504, 0.8496, 0.0745]], "relaxed_in": "r²SCAN", "starting_structure": "a calculated one from the Alexandria database"}, "values": {"filled_shells": {"Ag 4d": {"electrons_per_atom": 9.9, "centre_eV": -1.47, "lower_mark_eV": -3.1, "upper_mark_eV": -0.2}, "Zn 3d": {"electrons_per_atom": 10.0, "centre_eV": -5.77, "lower_mark_eV": -5.9, "upper_mark_eV": -5.0}, "Cl 3p": {"electrons_per_atom": 5.7, "centre_eV": -2.56, "lower_mark_eV": -3.9, "upper_mark_eV": -0.7}}, "shares_within_0.3_eV_of_the_valence_band_top_percent": {"Ag 4d": 54, "Cl 3p": 44, "the rest": 1}, "shares_within_0.3_eV_of_the_conduction_band_bottom_percent": {"Cl 3p": 7, "the rest": 93}, "shares_of_the_highest_filled_state_percent": {"Ag 4d": 51, "Cl 3p": 48, "the rest": 1}, "shares_of_the_lowest_empty_state_percent": {"Cl 3p": 4, "the rest": 96}}, "ground_state": {"method": "r²SCAN", "program": "our DFT code", "energy_above_hull_meV_per_atom": 25, "magnetic_order": "none"}, "notes_on_the_results": {"notes": ["The rest of the states lies in shells that aren't named, such as most elements' outer s, or in no orbital, as between the atoms. At the conduction-band bottom it is so large that the named shells are a poor description. Most metals' empty p shells aren't projected on, so their neighbours' counts and shares take in part of that weight.", "The remaining notes are on the crystal's structure and ground state.", "The crystal's relaxation began in space group C2/m with 15 atoms in the primitive cell, and ended within 0.03 Å of the higher symmetry of space group R-3m."]}, "run_times": {"this_property": ["Our DFT code, r²SCAN single point with density of states (15 atoms, 4×4×4 k-mesh, 9×9×9 k-mesh for the density of states): 52 s on 16 vCPUs (Intel Xeon)."]}}